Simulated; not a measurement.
{"formula": "Cs3In2Br9", "space_group": "P6_3/mmc", "property": "spin–orbit splittings at the band edges", "method": {"name": "r²SCAN with spin–orbit coupling", "program": "dft", "known_error": "In our tests on 11 semiconductors with no atom heavier than tellurium, r²SCAN's split-off energies were typically 5% under the measured ones (in Carrier and Wei, arXiv:cond-mat/0403409), while its gaps are usually too narrow, and its spin splittings have had only one test against measurement (Sakano et al., arXiv:1205.3005)."}, "notes": ["The bands, and so the gap, were made self-consistent with spin–orbit coupling, with no atom moved.", "The crystal has an inversion, which with time reversal keeps every level twofold, so no band's spins are split.", "The remaining notes are on the crystal's structure and ground state.", "The gap of a halide in r²SCAN+rVV10 is typically 25 to 35% too narrow, by our tests."], "values": {"r²SCAN_gap_without_the_coupling_eV": 2.74, "r²SCAN_gap_with_the_coupling_eV": 2.68, "valence_top_at": "Γ", "conduction_bottom_at": "Γ", "valence_spin_splitting_meV": 0, "valence_spin_splitting_coefficient_α_eV_Å": 0, "conduction_spin_splitting_meV": 0, "conduction_spin_splitting_coefficient_α_eV_Å": 0}, "structure": {"cell": {"a": 7.658, "c": 19.155}, "sites": [["Cs", "2b", 0, 0, 0.25], ["Cs", "4f", "1/3", "2/3", 0.0768], ["In", "4f", "1/3", "2/3", 0.6528], ["Br", "6h", 0.5073, 0.0146, 0.25], ["Br", "12k", 0.1645, 0.329, 0.5853]], "relaxed_in": "r²SCAN+rVV10", "starting_structure": "a calculated one from the Materials Cloud three-dimensional crystals database, as copied in the data set Massive Atomic Diversity"}, "ground_state": {"method": "r²SCAN+rVV10", "program": "dft", "energy_above_hull_meV_per_atom": 0, "magnetic_order": "none"}, "notes_on_the_results": {"notes": ["Without the coupling, neither edge is a threefold level that lies clear of the other bands, so no split-off energy is given."]}, "run_times": {"this_property": ["r²SCAN single point, 2 runs (28 atoms): 21 s (18 k-points) and 28 s (50 k-points) on 4 vCPUs (AMD EPYC).", "r²SCAN single point with band energies (28 atoms, 18 k-points, bands at 26 k-points): 18 s on 16 vCPUs (AMD EPYC).", "r²SCAN single point with band energies (28 atoms, 18 k-points, bands at 3 k-points): 32 s on 4 vCPUs (AMD EPYC).", "r²SCAN+SOC single point with band energies (28 atoms, 18 k-points, with a search for the band edges over many further k-points): 46 s on 16 vCPUs (AMD EPYC).", "Together these used 22 vCPU-minutes."]}}